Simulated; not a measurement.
{"formula": "Rb2ZnGeS4", "space_group": "Fddd", "property": "effective masses", "method": {"name": "r²SCAN+rVV10 without spin–orbit coupling or phonons, as the bare bands' conductivity masses, averaged over each edge's carriers at 300 K", "program": "The DFT code and BoltzTraP2 26.3.1", "known_error": "In our tests against HSE06 with spin–orbit coupling, r²SCAN's mean masses were 8% off for the electrons of 12 semiconductors and 13% off for the holes of nine, which were mostly too light."}, "notes": ["A carrier's mass is the harmonic mean over directions.", "The distance to the next band is the least at one k-point, among the states within 0.1 eV of the edge.", "The remaining notes are on the crystal's structure and ground state.", "The gap in r²SCAN+rVV10 is typically 20 to 30% too narrow, by our tests."], "values": {"electron_mass_mₑ": 0.68, "electron_masses_by_direction_mₑ": {"along c": 0.55, "along a": 0.7, "along b": 0.86}, "electron_density_of_states_mass_mₑ": 0.8, "effective_density_of_conduction_states_at_300_K_per_cm3": 1.8e+19, "conduction_bottom_at": "Γ", "distance_to_the_next_conduction_band_eV": 0.32, "hole_mass_mₑ": 3.0, "hole_masses_by_direction_mₑ": {"along a": 1.7, "along b": 2.8, "along c": 14}, "hole_density_of_states_mass_mₑ": 6.2, "effective_density_of_valence_states_at_300_K_per_cm3": 3.8e+20, "valence_top_at": "Γ", "distance_to_the_next_valence_band_eV": 0.0}, "structure": {"origin_choice": 2, "cell": {"a": 5.882, "b": 13.15, "c": 22.743}, "sites": [["Rb", "16g", 0.125, 0.125, 0.444], ["Zn", "8a", 0.125, 0.125, 0.125], ["Ge", "8b", 0.125, 0.125, 0.625], ["S", "32h", 0.107, 0.2812, 0.9297]], "relaxed_in": "r²SCAN+rVV10", "starting_structure": "a calculated one from the Alexandria database"}, "ground_state": {"method": "r²SCAN+rVV10", "program": "dft", "energy_above_hull_meV_per_atom": 13, "magnetic_order": "none"}, "run_times": {"this_property": ["r²SCAN+rVV10 single point with band energies, 5 runs (16 atoms, 20 k-points): from 13 s (bands at 42 k-points) to 32 s (bands at 320 k-points) on 16 vCPUs, summing to 91 s.", "BoltzTraP2, band interpolation and Boltzmann transport (16 atoms, 8 bands, 499 irreducible k-points): 5 s on 4 vCPUs (AMD EPYC).", "Together these used 25 vCPU-minutes."]}}